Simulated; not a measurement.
{"formula": "CaPd3O4", "space_group": "Pm-3n", "property": "Seebeck coefficient against doping and temperature", "of": {"carriers": "electrons"}, "method": {"name": "Boltzmann equation at a constant relaxation time, on HSE06's bands with spin–orbit coupling, as our own script fitted them to its levels and r²SCAN's", "program": "The DFT code and BoltzTraP2 26.3.1", "known_error": "In our tests on five undoped semimetals at 300 K, it had the wrong sign in two, and missed the measured coefficients by 8 to 79 μV/K, while it gave another, Fe₂VAl, a false gap of about 1 eV. In later tests with the DFT code on ScAs and WSi₂, whose bands overlap by over 1 eV, it had the right signs, and missed their small coefficients by up to 7 μV/K. In our tests on 16 doped crystals with gaps under 1 eV in r²SCAN, it missed 66 measured coefficients by 20 μV/K in the median, and nine in ten by under 70."}, "notes": ["BoltzTraP2 interpolated the bands from 175 k-points that symmetry leaves distinct, and misses further points near the edges by about 7 meV.", "Each mass is that of one parabolic band with as many electrons and the same conductivity or Seebeck coefficient. Those are of the electrons alone, and count the undoped crystal's own among them.", "While one sign of carrier conducts, the coefficient depends on how the relaxation time changes with energy, and not on its length. The second set of values has scattering in proportion to the density of states, which in doped crystals missed measurements by more, nearly always falling short, and sometimes had the wrong sign.", "The highest power factor is sought among the dopings of 10¹⁷ to 10²¹ per cm³ that give the coefficient the carriers' own sign, and leave the Fermi level within 0.5 eV of the gap.", "Doping only moves the Fermi level in the static crystal's bands, which is crude at 10²¹ per cm³. Phonon drag and polarons are left out, and whether the crystal can be so doped or so heated isn't calculated."], "caution": "Some of these results are doubtful; see the notes after them.", "structure": {"cell": {"a": 5.762}, "sites": [["Ca", "2a", 0, 0, 0], ["Pd", "6c", 0.25, 0, 0.5], ["O", "8e", 0.25, 0.25, 0.25]], "relaxed_in": "r²SCAN", "starting_structure": "a measured one from the Crystallography Open Database"}, "values": {"seebeck_coefficient_microvolt_per_K": null}, "ground_state": {"method": "r²SCAN", "program": "dft", "energy_above_hull_meV_per_atom": 0, "magnetic_order": "none"}, "notes_on_the_results": {"notes": ["The fit to HSE06's levels misses by more than our check allows. So the figures are only a guide, and aren't counted as this crystal's values.", "The bands are r²SCAN's, corrected by a fit to HSE06's own levels at 58 k-points. Near the edges the fit misses a point that is left out of it by about 68 meV, on average.", "The bands have a gap of 0.31 eV, against an overlap of 0.06 eV in r²SCAN with spin–orbit coupling. HSE06 was made self-consistent on a thin k-mesh, which can widen a narrow gap by about 0.05 eV.", "Within 0.3 eV of their bottom, the conduction bands have minima at Γ (one valley). Near the valence band's top the fit misses one of HSE06's own levels by 265 meV.", "If the real crystal has a gap, even HSE06 may leave it too narrow or closed, since the structure was relaxed without one, which can move the bonds that set it.", "The undoped crystal's own electrons and holes change the coefficient by 10 μV/K or more up to 10¹⁹ per cm³ at 600 K and up to 10²⁰ at 900 K, and the second set's often at heavier doping and lower temperature too. Those values, of which some even have their sign reversed, hang on the gap, and on giving electrons and holes the same relaxation time.", "The undoped values hang on the gap, and the coefficient above all on the assumption that electrons and holes have the same relaxation time. At 300, 600 and 900 K the two sets disagree even in its sign, so the bands alone don't settle it. At 300 K they hold only for a perfect crystal, since a real one's defects can outnumber so few carriers.", "A null Seebeck coefficient at one doping is where the Fermi level would lie over 0.5 eV beyond the gap, which wasn't calculated.", "The remaining notes are on the crystal's structure and ground state.", "The ground state's bands, in r²SCAN, touch or overlap only slightly, and that functional can close a real gap."]}, "run_times": {"this_property": ["r²SCAN+SOC single point with band energies, 8 runs (16 atoms, 7×7×7 k-mesh): from 14 s (bands at 4 k-points) to 32 s (bands at 48 k-points) on 16 vCPUs (AMD EPYC), summing to 3.1 min.", "Gaussian-process model of a hybrid's correction to the bands, 5 runs: 1 to 2 s each on 4 vCPUs (AMD EPYC), summing to 7 s.", "HSE06+SOC single point with band energies, 8 runs (16 atoms, 3×3×3 k-mesh, light settings): from 1.7 min (bands at 6 k-points) to 3.5 min (bands at 9 k-points) on 16 vCPUs (AMD EPYC), summing to 18 min.", "BoltzTraP2, band interpolation and Boltzmann transport (16 atoms, 4 bands, 175 irreducible k-points): 6 s on 4 vCPUs (AMD EPYC).", "BoltzTraP2, band interpolation and search for valleys (16 atoms, 4 bands, 175 irreducible k-points): 5 s on 4 vCPUs (AMD EPYC).", "Together these used 5.7 vCPU-hours."]}}